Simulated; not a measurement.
{"formula": "Cs", "space_group": "Fm-3m", "property": "surface energy and work function", "of": {"face": "(1 1 0)", "termination": "half a plane of Cs, with Cs at 2.80 Å beneath it as cut"}, "method": {"name": "r²SCAN on a slab", "program": "dft", "known_error": "In our r²SCAN tests, work functions were 0.2 eV too low on average and up to 0.7 (37 faces of 16 crystals), and five elements' mean surface energies within 21% of measurement; compounds' are untested."}, "notes": ["The surface stress is rough: in our test on one face of a metal, it went from 0.8 to 1.9 N/m with the mesh and the thickness.", "The cut leaves half of one plane on each side, and a face that ends in a whole plane can have very different values.", "The cut breaks 13.5 Cs–Cs (5.60 Å) bonds per nm², for the two new faces together.", "The slab is bare and stoichiometric. A learned potential (PET-OMat) chose its cut and starting positions, from which r²SCAN relaxed it. A reconstruction may have been missed, and no other thickness was tried."], "caution": "Some of these results are doubtful; see the notes after them.", "structure": {"cell": {"a": 7.926}, "sites": [["Cs", "4a", 0, 0, 0]], "relaxed_in": "r²SCAN", "starting_structure": "a calculated one from the Materials Project", "slab": {"atoms": 12, "thickness_A": 16.8, "surface_cell": {"a": 5.6, "b": 15.85, "gamma": 90.0}}}, "values": {"surface_energy_J_per_m2": 0.08, "work_function_eV": 1.97, "tensile_surface_stress_averaged_over_directions_N_per_m": 0.0, "outer_atoms_move_out_from_slab_middle_A": {"Cs": -0.2}}, "measured": ["Measured on Cs (bcc, Im-3m): work function 2.18 eV (single crystal, (110) face)."], "ground_state": {"method": "r²SCAN", "program": "dft", "energy_above_hull_meV_per_atom": 0, "magnetic_order": "none"}, "notes_on_the_results": {"notes": ["Those differ slightly, which adds to the error of any difference between the runs, and can by itself fail a check.", "The surface energy is so low that long-range dispersion forces, which r²SCAN lacks, may add much to it.", "The atoms of so soft a crystal can stay where the learned potential left them, with forces under the limit, so the outer atoms' moves are unsure.", "Another cut of this face gives 0.081 J/m²."]}, "run_times": {"this_property": ["The learned potential PET-OMat, first guess at the structure, which DFT may not use (1 atom): 8 s on 4 vCPUs (AMD EPYC).", "The learned potential PET-OMat, screening and relaxations of candidate slabs, 3 runs (at most 112 atoms): from 12 s (1 face) to 30 s (7 faces) on 16 vCPUs (AMD EPYC), summing to 60 s.", "r²SCAN relaxation in a fixed cell, 2 runs (49 k-points, cell with vacuum): 9 s (3 atoms, 2 steps) and 17 s (4 atoms, 4 steps) on 4 vCPUs (AMD EPYC).", "r²SCAN relaxation in a fixed cell, 4 runs (cell with vacuum): from 14 s (6 atoms, 35 k-points, 5 steps) to 32 s (12 atoms, 21 k-points, 5 steps) on 16 vCPUs (AMD EPYC), summing to 96 s.", "r²SCAN single point (3 atoms, 100 k-points, cell with vacuum): 6 s on 4 vCPUs (AMD EPYC).", "r²SCAN single point, 9 runs: from 14 s (1 atom, 1,500 k-points) to 39 s (8 atoms, 50 k-points, cell with vacuum) on 4 vCPUs (AMD EPYC), summing to 4.0 min.", "r²SCAN single point, 2 runs (cell with vacuum): 12 s (6 atoms, 60 k-points) and 27 s (12 atoms, 40 k-points) on 16 vCPUs (AMD EPYC).", "Together these used 71 vCPU-minutes.", "These runs were for 6 cuts of its faces together."]}}